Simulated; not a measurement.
{"formula": "W2MoTe4Se2", "space_group": "P3m1", "property": "Seebeck coefficient against doping and temperature", "of": {"carriers": "electrons"}, "method": {"name": "Boltzmann equation at a constant relaxation time, on r²SCAN's bands with spin–orbit coupling and without rVV10", "program": "The DFT code and BoltzTraP2 26.3.1", "known_error": "In our tests on 18 doped crystals with gaps under 1 eV in r²SCAN, it missed 76 measured coefficients by 24 μV/K in the median, and nine in ten by under 100. Our checks add no k-points between the lines that a note describes, so a value can occasionally be off by several times what they show, above all where many bands cross near an edge, as in a supercell."}, "notes": ["The undoped values hang on the gap, and the coefficient above all on the assumption that electrons and holes have the same relaxation time.", "Each mass is that of one parabolic band with as many electrons and the same conductivity or Seebeck coefficient. Those are of the electrons alone, and count the undoped crystal's own among them.", "While one sign of carrier conducts, the coefficient depends on how the relaxation time changes with energy, and not on its length. The second set of values has scattering in proportion to the density of states, which in doped crystals missed measurements by more, nearly always falling short, and sometimes had the wrong sign.", "Doping only moves the Fermi level in the static crystal's bands, which is crude at 10²¹ per cm³. Phonon drag and polarons are left out, and whether the crystal can be so doped or so heated isn't calculated.", "The remaining notes are on the crystal's structure and ground state.", "The ground state's two gaps alone don't show whether spin–orbit coupling has inverted the bands.", "With spin–orbit coupling a gap in r²SCAN+rVV10 is usually too narrow, unless the bands are inverted, so it needn't be nearer the real one than the gap without."], "caution": "Some of these results are doubtful; see the notes after them.", "values": {"net_doping_per_cm3": [1e+18, 1e+19, 1e+20, 1e+21], "seebeck_coefficient_microvolt_per_K": {"300 K": [-386, -264, -80, -33], "600 K": [-111, -220, -132, -54], "900 K": [-103, -138, -162, -71]}, "seebeck_coefficient_with_scattering_by_density_of_states_microvolt_per_K": {"300 K": [-350, -249, -70, 30], "600 K": [-67, -185, -114, 41], "900 K": [-80, -110, -129, 32]}, "seebeck_coefficient_by_axis_microvolt_per_K": {"a": {"300 K": [-386, -264, -80, -32], "600 K": [-111, -220, -132, -52], "900 K": [-102, -138, -161, -67]}, "c": {"300 K": [338, null, null, null], "600 K": [null, null, null, null], "900 K": [null, null, null, null]}}, "conductivity_over_relaxation_time_1e18_per_ohm_m_s": {"300 K": [0.066, 0.57, 5.4, 32], "600 K": [0.53, 0.77, 5.1, 30], "900 K": [1.5, 1.7, 4.9, 28]}, "conductivity_over_relaxation_time_by_axis_1e18_per_ohm_m_s": {"a": {"300 K": [0.099, 0.85, 8.2, 46], "600 K": [0.8, 1.2, 7.6, 44], "900 K": [2.3, 2.5, 7.3, 41]}, "c": {"300 K": [1.3e-05, null, null, null], "600 K": [0.00039, null, null, null], "900 K": [null, null, null, null]}}, "undoped_seebeck_coefficient_microvolt_per_K": {"300 K": -90, "600 K": -90, "900 K": -98}, "undoped_seebeck_coefficient_with_scattering_by_density_of_states_microvolt_per_K": {"300 K": -10, "600 K": -46, "900 K": -76}, "undoped_seebeck_coefficient_by_axis_microvolt_per_K": {"a": {"300 K": -90, "600 K": -90, "900 K": -98}, "c": {"300 K": 409, "600 K": null, "900 K": null}}, "undoped_conductivity_over_relaxation_time_1e18_per_ohm_m_s": {"300 K": 0.033, "600 K": 0.52, "900 K": 1.5}, "undoped_conductivity_over_relaxation_time_by_axis_1e18_per_ohm_m_s": {"a": {"300 K": 0.049, "600 K": 0.78, "900 K": 2.3}, "c": {"300 K": 3.6e-05, "600 K": 0.00041, "900 K": null}}, "undoped_carriers_of_each_sign_per_cm3": {"300 K": 3.3e+17, "600 K": 5.8e+18, "900 K": 2e+19}, "fermi_level_above_the_conduction_band_bottom_eV": {"300 K": [-0.08, -0.02, 0.09, 0.49], "600 K": [-0.11, -0.07, 0.07, 0.46], "900 K": [-0.11, -0.09, 0.05, 0.43]}, "conductivity_mass_in_electron_masses": {"300 K": [0.5, 0.5, 0.52, 0.89], "600 K": [0.53, 0.53, 0.55, 0.93], "900 K": [0.57, 0.58, 0.6, 1.0]}, "seebeck_mass_in_electron_masses": {"300 K": [0.79, 0.77, 0.6, 1.1], "600 K": [0.63, 0.63, 0.56, 0.91], "900 K": [0.57, 0.57, 0.55, 0.81]}, "highest_power_factor_over_relaxation_time_1e10_W_per_m_K2_s": {"300 K": 5.0, "600 K": 9.2, "900 K": 14}, "doping_at_that_power_factor_per_cm3": {"300 K": 3e+19, "600 K": 7e+19, "900 K": 1e+21}, "seebeck_coefficient_at_that_power_factor_microvolt_per_K": {"300 K": -168, "600 K": -161, "900 K": -71}, "with_a_coefficient_of_at_least_100_microvolt_per_K": {"highest_power_factor_over_relaxation_time_1e10_W_per_m_K2_s": {"900 K": 13}, "doping_at_that_power_factor_per_cm3": {"900 K": 1e+20}, "seebeck_coefficient_at_that_power_factor_microvolt_per_K": {"900 K": -142}}, "gap_of_these_bands_eV": 0.21}, "structure": {"cell": {"a": 3.451, "c": 21.482}, "sites": [["W", "1a", 0, 0, 0], ["W", "1a", 0, 0, 0.3481], ["Mo", "1b", "1/3", "2/3", 0.6654], ["Te", "1a", 0, 0, 0.5803], ["Te", "1a", 0, 0, 0.7505], ["Te", "1b", "1/3", "2/3", 0.0854], ["Te", "1b", "1/3", "2/3", 0.9146], ["Se", "1b", "1/3", "2/3", 0.2729], ["Se", "1b", "1/3", "2/3", 0.4233]], "relaxed_in": "r²SCAN+rVV10", "starting_structure": "a calculated one from the Alexandria database"}, "ground_state": {"method": "r²SCAN+rVV10", "program": "dft", "energy_above_hull_meV_per_atom": 52, "magnetic_order": "none"}, "notes_on_the_results": {"notes": ["The undoped crystal's own electrons and holes change the coefficient by 10 μV/K or more up to 10¹⁸ per cm³ at 300 K, up to 10¹⁹ at 600 K and up to 10²⁰ at 900 K, and the second set's often at heavier doping and lower temperature too. Those values hang on the gap, and on giving electrons and holes the same relaxation time. r²SCAN usually makes a gap too narrow. HSE06 gives these bands a gap of 0.38 eV.", "The bands have a gap of 0.21 eV, against a gap of 0.47 eV without spin–orbit coupling.", "The sums count the calculated bands' states within 1.2 eV of the band edges, with BoltzTraP2's limit on the Fermi function's argument (fd._FD_XMAX) set to 60. For the second set, our script finds the mean squared velocity at each energy in bins of 0.005 meV, on up to eight randomly shifted k-meshes.", "BoltzTraP2 interpolated the bands from 480 k-points that symmetry leaves distinct, and misses further points near the edges by about 1 meV. The crystal's lattice planes lie up to 21.5 Å apart, so each k-point near a band edge was put on a line of 16 across the zone, at right angles to those planes. As a check, the sums were repeated with lines of half as many, and with a Fourier series that is smoother from one line to the next, and on a coarser mesh of the interpolated bands, each time with other random shifts. That changes the given tables of Seebeck coefficients and conductivities by 5% or less, with a coefficient's size taken as at least 86 μV/K and at most 500. Any that it changes by over 5%, or doesn't give, is null, as is an axis's coefficient wherever its conductivity is. So is any mass or power factor that rests on one, or itself changes by over 10%, or whose best doping isn't settled.", "The values without an axis are for grains of all orientations side by side. It can conduct under 5% as well along c as it does at best, so the coefficient there is of little use, and a few carriers of the other sign can set it.", "The highest power factor is sought among the dopings of 10¹⁷ to 10²¹ per cm³ that give the coefficient the carriers' own sign, and leave the Fermi level within 0.5 eV of the gap. At 900 K it is still rising at one of those limits. At 900 K its coefficient is under 100 μV/K in size, so the carriers' own conduction of heat would leave a poor thermoelectric.", "The remaining notes are on the crystal's structure and ground state.", "In r²SCAN+rVV10, a gap as narrow as this crystal's is often half the real one, or less."]}, "run_times": {"this_property": ["r²SCAN single point, 2 runs (9 atoms): 12 s (98 k-points) and 17 s (225 k-points) on 4 vCPUs (AMD EPYC).", "r²SCAN single point with band energies, 2 runs (9 atoms, 144 k-points): 17 s (bands at 14 k-points) and 33 s (bands at 78 k-points) on 4 vCPUs (AMD EPYC).", "r²SCAN+SOC single point with band energies, 3 runs (9 atoms, 144 k-points): from 15 s (bands at 27 k-points) to 26 s (bands at 38 k-points) on 16 vCPUs (AMD EPYC), summing to 64 s.", "r²SCAN+SOC single point with band energies, 2 runs (9 atoms, 144 k-points, bands at 210 k-points): 1.8 to 3.3 min each on 16 vCPUs (Intel Xeon).", "BoltzTraP2, band interpolation and Boltzmann transport, 4 runs (9 atoms, 18 bands): from 22 s (248 irreducible k-points) to 1.7 min (480 irreducible k-points) on 4 vCPUs (Intel Xeon), summing to 4.5 min.", "Together these used 2.0 vCPU-hours."]}}